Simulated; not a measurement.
{"series": "Wet etching by HCl, with 3 further water molecules: M(OH)₂(H₂O)–AsH₂", "what_changes": "the element M", "about": "These values are gathered from the members' own records, and the series may have further members that aren't given here. A pair of members is compared in the methods that have both. The methods disagree on it if two put it in opposite orders, each by more than any stated margin, and it's otherwise too close to tell if one is within that margin. Signs are counted likewise. A percentage is null where the mean size is within the margin. Agreement between methods doesn't show that they're right.", "quantities": [{"quantity": "the free-energy barrier at 25 °C, in kJ/mol, as the largest rise from the separate reactants, their complex or an intermediate", "methods_and_checks": ["Each cluster is a free molecule, whose name gives the bond that breaks after a dash, or as atoms 1 and 2 of its SMILES, and one step's rate isn't a film's etch rate. The functionals' values are def2-TZVPD single points by PySCF 2.15.1, in SMD water unless another continuum is named, on B3LYP-D4's structures, which a learned potential proposed, and with B3LYP-D4's vibrations. Any CCSD(T) is Psi4 1.11's DLPNO, with MP2's correction to the basis limit and ωB97M-V's solvation. The separate reactants are the cluster alone, and the etchant with its waters, each at 1 mol/L but for water, which is pure. Every method's barrier is along the path whose top is the lowest found by ωB97M-V, though it may start from a minimum beside that path, and every method's highest free energy is on that same path, which needn't be the lowest by the other methods. These calculations missed their check against measurements. ωB97M-V's barriers are 13 kJ/mol (17%) off on average for molecules in water, and order 49 of 53 clearly different pairs rightly, but its differences are about as far off as the measured ones are large. Against films' etch rates it's 27 kJ/mol (30%) off for Si, Ge and their compounds, and 44 (54%) too low for metals' oxides. It orders only 24 of 35 clear pairs of films rightly, and wrongly makes nitride faster than silica in dilute HF, and Ge slower than Si in H₂O₂.", "A metal starts with at most four neighbours here, fewer than it has in many solids, and so may react far more easily than its film. Its levels include its uptake of water, which is taken to be fast, so they aren't like for like with a nonmetal's. It can take up only the case's own few waters, which it shares with any second metal, so it may still have too few.", "The etchant's parts start together, and the cost of bringing them together from a dilute bath is left out."], "members": [{"member": "Al(OH)₂(H₂O)–AsH₂", "note": "Direct. Its zero leaves out the coming together of Cl⁻ and H₃O⁺ from a dilute bath, whose free energy is +22 kJ/mol by ωB97M-V at 1 mol/L, from three waters round each.", "ωB97M-V": 50.7, "PBE0-D3(BJ)": 44.5, "r²SCAN-D4": 38.2, "LC-ωPBE-D3(BJ)": 45.3}, {"member": "Ga(OH)₂(H₂O)–AsH₂", "note": "Binding first. Its zero leaves out the coming together of Cl⁻ and H₃O⁺ from a dilute bath, whose free energy is +22 kJ/mol by ωB97M-V at 1 mol/L, from three waters round each.", "ωB97M-V": 81.2, "PBE0-D3(BJ)": 71.7, "r²SCAN-D4": 68.1, "LC-ωPBE-D3(BJ)": 68.0, "CCSD(T)": 87.1, "ωB97M-V in C-PCM": 93.3}, {"member": "In(OH)₂(H₂O)–AsH₂", "note": "Binding first. Its zero leaves out the coming together of Cl⁻ and H₃O⁺ from a dilute bath, whose free energy is +22 kJ/mol by ωB97M-V at 1 mol/L, from three waters round each.", "ωB97M-V": 102.3, "PBE0-D3(BJ)": 93.2, "r²SCAN-D4": 89.6, "LC-ωPBE-D3(BJ)": 86.3, "CCSD(T)": 108.0, "ωB97M-V in C-PCM": 118.5}]}, {"quantity": "the path's highest free energy above the separate reactants at 25 °C, in kJ/mol", "methods_and_checks": ["Each cluster is a free molecule, whose name gives the bond that breaks after a dash, or as atoms 1 and 2 of its SMILES, and one step's rate isn't a film's etch rate. The functionals' values are def2-TZVPD single points by PySCF 2.15.1, in SMD water unless another continuum is named, on B3LYP-D4's structures, which a learned potential proposed, and with B3LYP-D4's vibrations. Any CCSD(T) is Psi4 1.11's DLPNO, with MP2's correction to the basis limit and ωB97M-V's solvation. The separate reactants are the cluster alone, and the etchant with its waters, each at 1 mol/L but for water, which is pure. Every method's barrier is along the path whose top is the lowest found by ωB97M-V, though it may start from a minimum beside that path, and every method's highest free energy is on that same path, which needn't be the lowest by the other methods. These calculations missed their check against measurements. ωB97M-V's barriers are 13 kJ/mol (17%) off on average for molecules in water, and order 49 of 53 clearly different pairs rightly, but its differences are about as far off as the measured ones are large. Against films' etch rates it's 27 kJ/mol (30%) off for Si, Ge and their compounds, and 44 (54%) too low for metals' oxides. It orders only 24 of 35 clear pairs of films rightly, and wrongly makes nitride faster than silica in dilute HF, and Ge slower than Si in H₂O₂.", "A metal starts with at most four neighbours here, fewer than it has in many solids, and so may react far more easily than its film. Its levels include its uptake of water, which is taken to be fast, so they aren't like for like with a nonmetal's. It can take up only the case's own few waters, which it shares with any second metal, so it may still have too few.", "The etchant's parts start together, and the cost of bringing them together from a dilute bath is left out."], "members": [{"member": "Al(OH)₂(H₂O)–AsH₂", "ωB97M-V": 20.5, "PBE0-D3(BJ)": 8.5, "r²SCAN-D4": 9.3, "LC-ωPBE-D3(BJ)": 10.8}, {"member": "Ga(OH)₂(H₂O)–AsH₂", "ωB97M-V": 26.8, "PBE0-D3(BJ)": 12.3, "r²SCAN-D4": 13.6, "LC-ωPBE-D3(BJ)": 12.2, "CCSD(T)": 31.6, "ωB97M-V in C-PCM": 25.1}, {"member": "In(OH)₂(H₂O)–AsH₂", "ωB97M-V": 26.5, "PBE0-D3(BJ)": 12.5, "r²SCAN-D4": 14.5, "LC-ωPBE-D3(BJ)": 10.3, "CCSD(T)": 29.8, "ωB97M-V in C-PCM": 25.4}]}, {"quantity": "the free energy of the whole reaction with the neutral reagent, between separate molecules with no explicit water at 25 °C, in kJ/mol", "methods_and_checks": ["Each cluster is a free molecule, whose name gives the bond that breaks after a dash, or as atoms 1 and 2 of its SMILES, and one step's rate isn't a film's etch rate. The functionals' values are def2-TZVPD single points by PySCF 2.15.1, in SMD water unless another continuum is named, on B3LYP-D4's structures, which a learned potential proposed, and with B3LYP-D4's vibrations. Any CCSD(T) is Psi4 1.11's DLPNO, with MP2's correction to the basis limit and ωB97M-V's solvation. The separate reactants are the cluster alone, and the etchant with its waters, each at 1 mol/L but for water, which is pure.", "Against eight measured equilibria, ωB97M-V's net reactions are 28 kJ/mol (109%) too favourable for the four in which HF replaces a borate's OH, and 6 (47%) off on average for the rest."], "members": [{"member": "Al(OH)₂(H₂O)–AsH₂", "ωB97M-V": -123.7, "PBE0-D3(BJ)": -114.8, "r²SCAN-D4": -123.0, "LC-ωPBE-D3(BJ)": -117.4, "CCSD(T)": -122.3, "ωB97M-V in C-PCM": -119.0}, {"member": "Ga(OH)₂(H₂O)–AsH₂", "ωB97M-V": -68.0, "PBE0-D3(BJ)": -62.6, "r²SCAN-D4": -67.8, "LC-ωPBE-D3(BJ)": -67.1, "CCSD(T)": -65.4, "ωB97M-V in C-PCM": -65.9}, {"member": "In(OH)₂(H₂O)–AsH₂", "ωB97M-V": -49.6, "PBE0-D3(BJ)": -43.0, "r²SCAN-D4": -47.9, "LC-ωPBE-D3(BJ)": -52.1, "CCSD(T)": -48.8, "ωB97M-V in C-PCM": -47.3}], "agreement": {"margin": 4.0, "all methods": {"on_each_member's_sign": {"agree": 3, "disagree": 0}, "on_each_pair's_order": {"agree": 3, "disagree": 0}}, "PBE0-D3(BJ) against ωB97M-V": {"on_each_member's_sign": {"agree": 3, "disagree": 0}, "on_each_pair's_order": {"agree": 3, "disagree": 0}, "mean_difference": 6.97, "mean_absolute_difference_as_percent_of_the_mean_size": 8.7, "mean_absolute_difference_in_changes_between_members_as_percent_of_their_mean_size": 4.7}, "r²SCAN-D4 against ωB97M-V": {"on_each_member's_sign": {"agree": 3, "disagree": 0}, "on_each_pair's_order": {"agree": 3, "disagree": 0}, "mean_difference": 0.867, "mean_absolute_difference_as_percent_of_the_mean_size": 1.1, "mean_absolute_difference_in_changes_between_members_as_percent_of_their_mean_size": 2.0}, "LC-ωPBE-D3(BJ) against ωB97M-V": {"on_each_member's_sign": {"agree": 3, "disagree": 0}, "on_each_pair's_order": {"agree": 3, "disagree": 0}, "mean_difference": 1.57, "mean_absolute_difference_as_percent_of_the_mean_size": 4.0, "mean_absolute_difference_in_changes_between_members_as_percent_of_their_mean_size": 11.9}, "CCSD(T) against ωB97M-V": {"on_each_member's_sign": {"agree": 3, "disagree": 0}, "on_each_pair's_order": {"agree": 3, "disagree": 0}, "mean_difference": 1.6, "mean_absolute_difference_as_percent_of_the_mean_size": 2.0, "mean_absolute_difference_in_changes_between_members_as_percent_of_their_mean_size": 2.4}, "ωB97M-V in C-PCM against ωB97M-V": {"on_each_member's_sign": {"agree": 3, "disagree": 0}, "on_each_pair's_order": {"agree": 3, "disagree": 0}, "mean_difference": 3.03, "mean_absolute_difference_as_percent_of_the_mean_size": 3.8, "mean_absolute_difference_in_changes_between_members_as_percent_of_their_mean_size": 3.5}}}]}